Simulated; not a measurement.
{"formula": "Rb2LiInP2", "space_group": "Ibam", "property": "electric field gradients and quadrupole couplings", "method": {"name": "r²SCAN+rVV10", "program": "dft", "known_error": "In our tests on 74 crystals, 83 quadrupole couplings of various elements lay typically 10% from the measured ones, and within 25% four times in five, though small ones can be far off."}, "notes": ["The gradients are for atoms at rest. Vzz is the tensor's principal value of largest size. A coupling is the size of eQVzz/h, for the isotope's tabulated quadrupole moment Q (Stone, IAEA, INDC(NDS)-0833, 2021).", "Spin–orbit coupling is left out, which can move the gradients at and beside In. In our tests it moved some heavy elements' by next to nothing, and Bi's in Bi₂Se₃ by over half.", "The remaining notes are on the crystal's structure and ground state.", "The gap in r²SCAN+rVV10 is typically 20 to 30% too narrow, by our tests."], "caution": "Some of these results are doubtful; see the notes after them.", "structure": {"cell": {"a": 6.359, "b": 15.534, "c": 6.466}, "sites": [["Rb", "8j", 0.2317, 0.176, 0], ["Li", "4a", 0, 0, 0.25], ["In", "4b", 0.5, 0, 0.25], ["P", "8j", 0.237, 0.409, 0]], "relaxed_in": "r²SCAN+rVV10", "starting_structure": "a calculated one, made by putting other elements into a structure from the Materials Project or the Crystallography Open Database and relaxing it with the learned potential PET-OMat"}, "values": {"sites": {"Rb": {"Vzz_1e21_V_per_m2": -1.3, "asymmetry": 0.86, "isotope": "87Rb", "quadrupole_coupling_size_MHz": 4.19, "highest_NQR_line_MHz": 2.33}, "Li": {"Vzz_1e21_V_per_m2": 0.093, "asymmetry": 0.8, "isotope": "7Li", "quadrupole_coupling_size_MHz": 0.09, "highest_NQR_line_MHz": 0.049}, "In": {"Vzz_1e21_V_per_m2": -1.75, "asymmetry": 0.17, "Vzz_axis": "along a", "isotope": "115In", "quadrupole_coupling_size_MHz": 32.8, "highest_NQR_line_MHz": 5.45}, "P": {"Vzz_1e21_V_per_m2": -5.4, "asymmetry": 0.1}}}, "ground_state": {"method": "r²SCAN+rVV10", "program": "dft", "energy_above_hull_meV_per_atom": 0, "magnetic_order": "none"}, "notes_on_the_results": {"notes": ["By Löwdin's projections, In's p orbital along the axis of Vzz holds 0.68 electrons, and the two across it 0.61 each on average. These counts move charge from anions to cations, so they compare only between sites with like neighbours, and to about 0.03 electron. In our tests an imbalance of under 0.2 electron followed the gradient poorly.", "Where the asymmetry is near 1, Vzz's sign and axis say little."]}, "run_times": {"this_property": ["r²SCAN+rVV10 single point with electric field gradients (12 atoms, 120 k-points): 32 s on 4 vCPUs (Intel Xeon).", "r²SCAN+rVV10 single point (12 atoms, 120 k-points): 42 s on 4 vCPUs (Intel Xeon).", "Together these used 4.9 vCPU-minutes."]}}